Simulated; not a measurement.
{"formula": "Ni15Al4Si", "space_group": "P4/mmm", "property": "orbital make-up of the electronic states", "method": {"name": "r²SCAN, with Löwdin's projections of the states", "program": "our DFT code", "known_error": "In our tests on 61 crystals, our DFT code and VASP agreed within 0.05 eV on a centre and 1 point on a share nine times in ten, but another choice of orbitals often changes a share by 10 to 60% of itself, and typically moves a centre by 0.1 eV, or by 0.3 for an early metal's d and 0.7 for a metal's p."}, "notes": ["Our DFT code projects the states on free atoms' orbitals, made orthogonal by Löwdin's method, and our own script averages over energy, so counts and shares are approximate.", "A shell's centre is the mean energy of the middle 80% of its filled states, over all its element's atoms, and its marks are the means around their 10% and 90% points. Its count includes its share of the bonds, so a formally empty shell has one too.", "Energies are from the Fermi level, and states are counted down to −12 eV, or −17 for Al 3p and Si 3p. A shell may have gaps between its marks, so its centre is a mean and needn't be a level. Weight in a distant band can pull a mark far out, and the centre too.", "Densities of states are of both spins, and are converged to about 5%, except beside narrow peaks and in dips. Those at the Fermi level are averaged over about 0.1 eV, so beside a steep edge they take in its tail.", "The rest of the states lies in shells that aren't named, such as most elements' outer s, or in no orbital, as between the atoms. Most metals' empty p shells aren't projected on, so their neighbours' counts and shares take in part of that weight."], "caution": "The crystal's structure or ground state is in some doubt; see the notes after the results.", "structure": {"cell": {"a": 3.513, "c": 17.583}, "sites": [["Ni", "1a", 0, 0, 0], ["Ni", "2e", 0, 0.5, 0.5], ["Ni", "2g", 0, 0, 0.1972], ["Ni", "2g", 0, 0, 0.3992], ["Ni", "4i", 0, 0.5, 0.0961], ["Ni", "4i", 0, 0.5, 0.2986], ["Al", "2h", 0.5, 0.5, 0.1982], ["Al", "2h", 0.5, 0.5, 0.3992], ["Si", "1c", 0.5, 0.5, 0]], "relaxed_in": "r²SCAN", "starting_structure": "a calculated one from the Alexandria database"}, "values": {"filled_shells": {"Ni 3d": {"electrons_per_atom": 8.9, "centre_eV": -2.1, "lower_mark_eV": -4.0, "upper_mark_eV": -0.8}, "Al 3p": {"electrons_per_atom": 2.4, "centre_eV": -4.38, "lower_mark_eV": -7.5, "upper_mark_eV": -1.8}, "Si 3p": {"electrons_per_atom": 3.0, "centre_eV": -5.12, "lower_mark_eV": -7.5, "upper_mark_eV": -2.2}}, "states_at_the_fermi_level_per_eV_per_atom": 0.58, "mean_states_per_eV_per_atom_in_ranges_from_the_fermi_level": {"−1.5 to 0 eV": 1.8, "−0.3 to 0 eV": 0.51, "0 to 0.3 eV": 0.63, "0 to 1.5 eV": 0.43}, "shares_at_the_fermi_level_percent": {"Ni 3d": 83, "Al 3p": 5, "Si 3p": 1, "the rest": 11}, "states_at_the_fermi_level_per_eV_per_atom_of_its_element": {"Ni 3d": 0.65, "Al 3p": 0.14, "Si 3p": 0.17}}, "ground_state": {"method": "r²SCAN", "program": "our DFT code", "energy_above_hull_meV_per_atom": 1, "magnetic_order": "ferromagnetic"}, "notes_on_the_results": {"notes": ["Within 1.5 eV of the Fermi level the density of states, per eV and atom and averaged over about 0.1 eV, is highest (3.06) at −1.35 eV. It stays above half of that from −2.12 to −0.58 eV, which reaches beyond those 1.5 eV. Within 1.5 eV of the Fermi level it is lowest (0.28) at +0.55 eV.", "The remaining notes are on the crystal's structure and ground state.", "DFT often gives a metal weak moments that the real one lacks, so this one's may not be real."]}, "run_times": {"this_property": ["Our DFT code, r²SCAN single point with density of states (20 atoms, 300 k-points, 1,444-point k-mesh for the density of states, spin-polarised): 2.8 min on 16 vCPUs (Intel Xeon)."]}}